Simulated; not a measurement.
{"film": "amorphous In–W oxide (In:W = 14:1)", "defect": "one added H", "series": "Added H atoms in amorphous In–W oxide (In:W = 14:1), from site to site", "method": "Plane-wave PAW DFT in our DFT code, at the one k-point (¼, ¼, ¼) and at the film's own fixed lattice. r²SCAN found the structures, with the middle of a smooth cutoff at 330 eV in the searches and then at 540 eV. HSE06, DD-PBE0 and HISS are single points at those structures, at 510 eV. DD-PBE0 has 1/ε∞ = 0.24 of exact exchange, by the film's calculated ε∞, and HISS is a double range-separated hybrid. An even number of electrons was relaxed without spin, and then tested for a lower magnetic state in r²SCAN, but in the hybrids' single points only at saddles with a narrow gap, and where W has about a fifth or more of r²SCAN's highest filled level. \"HSE06, relaxed\" is no single point, but has each structure converged again in HSE06. At each charge DFT relaxed starting structures about the site, and for a full shell that stayed there a learned potential proposed more. The lowest form at the site was taken, which needn't be the lowest in the cell. Where hops were searched, it then settled, step by step, into any lower minimum that it reaches with its electrons kept, either over less than 0.2 eV or, if that minimum is no hop away, by a way no higher than its lowest hop. Values are for the settled form unless they say otherwise. No search was made for single electrons on one or two W ions, which r²SCAN may not hold. H was searched throughout one sphere, of radius 3.5 Å about an O, so its forms lie at different places. At +1 it's a hydroxyl. At −1 it was searched as H⁻ on metal, and separately as a hydroxyl beside two electrons that metals trap within 4.2 Å of the H, and a level takes the lower of those in each method unless it says otherwise. That second search mostly began by drawing two metals together as the O between them made way, or by making room for a lone pair on any Sn, Sb or Ge. It had no learned potential, hops or settling, so how fast its form arises is unknown, and charge 0 wasn't started from it. A formation energy has the Fermi level at the conduction edge, counts O from ½O₂ and H from ½H₂ at rest, and has Kumagai and Oba's correction for a charge's images. A level (q/q′) is the Fermi level at which those charges tie. Levels are counted from the same method's conduction edge in the perfect cell, with its atoms at rest, so a negative one is in the gap and a positive one in the band. That edge is at Γ, from a 2×2×2 mesh. Electrons that spread over more than a quarter of the atoms are the band's, and give no value. Atoms' shares and charges, lengths and harmonic wavenumbers are r²SCAN's. A free energy adds the ideal gas and three modes for each atom that comes or goes, and no other change in the film's vibrations or edges. To see whether the glass itself had relaxed, each full shell's form was undone, with any missing O put back in the best of up to 25 holes. A form one hop away wasn't, and may include such a gain. It's the end of one of the lowest few hops, and others may end lower. A metal counts as bonded to O and to H within 2.65 and 2.45 Å for In and 2.55 and 2.25 Å for W. A bond to O is broken or made if it passes that by 0.15 Å on both sides. Coordinates are in Å from the O, the vacant site, the H or the middle of two H.", "film's_making": "The film is modelled by 6 cubic and periodic cells of 156 atoms, with no surface and no hydrogen of their own. They're fully oxidised (In at +3, W at +6), so no cation dopes them, and they have no carriers. A learned potential cooled each from a melt, at 30 K/ps from 1,900 to 700 K, at no pressure. Its cations began mixed at random, and cells so small can't show whether they would separate. 1 more of this film's cells was dropped for beginning to crystallise. r²SCAN relaxed the cells to zero pressure, though a cube keeps a shear stress, mostly of 1 to 2 GPa, and aged them: it put a vacancy (neutral, and +2) or a proton at each O, or a hydride beside each metal atom, relaxed, undid that and relaxed again, and kept forms that were over 0.04 eV lower with no O–O or metal–metal bond. A wider search can still find lower ones. A sputtered or ALD film isn't made so, and its structure may differ.", "known_errors": "A random sample of defects was repeated, across some tens of amorphous oxides of In or Sn with various other cations. At the same structures, 34 r²SCAN levels differed in VASP by 0.03 eV, and 70 formation energies by 0.05 (root mean squares; 2 and 4% of the gap). From each method's conduction edge, 136 levels lay on average 0.53 eV higher in r²SCAN than in the RPA with G₀W₀'s edge, and 0.38 higher in HSE06 (20 and 14% of G₀W₀'s gap). DD-PBE0's and HISS's differed from the RPA's by 2 and 4% of it (root mean squares), though their gaps are 19 and 23% wider. None of those was a one-electron level, or that of a hydroxyl's own search. At 16 sites in ten oxides with other cations than In, Ga and Zn, about 50% more starts were added to r²SCAN's search for a hydroxyl at −1. Fourteen kept their energy within 0.05 eV. One came out 0.09 eV higher, and one 0.74 lower, which lowers its level by about a third of r²SCAN's gap. The following tests are of the same methods in amorphous In–Ga–Zn oxides. At 34 sites r²SCAN's search was repeated with twice the effort and another seed. Of their 60 forms, 49 kept their energy within 0.05 eV. Seven came out lower, by up to 0.4 eV (about 30% of r²SCAN's gap), and four higher, by up to 0.75. Forms in five compositions were relaxed again in cells eight times as large, in r²SCAN at the lower cutoff and with no new search. Some bare vacancies then gave their electrons to the band, and fell by 0.4 to 1.5 eV (30% of r²SCAN's gap or more), so the small cell can hold forms that a film wouldn't. They were all three neutral ones whose filled level lay within 0.3 eV of the conduction edge, three of 13 from there to 0.7, and seven of nine at +1 within 0.6, but none of 13 deeper forms. With electrons kept at the defect, 39 levels moved by 0.05 eV (root mean square; 4% of that gap), and 81 formation energies by 0.06, but 20 others, in which more than five atoms move over 0.5 Å, by 0.18 (15%). Those tests were made before the hydroxyl was searched at −1. With about twice the starts its energy stayed within 0.05 eV at 17 of 24 sites, fell at six, by up to 0.3 eV (about 25% of r²SCAN's gap), and rose at one, by 0.4. A site then also starts from the whole cell's other minima, which lowered about one in eight, by a median of 0.3 eV and up to 1.2. Others may be missed by as much. In cells eight times as large, 20 forms with two electrons trapped beside one H were relaxed again too. Five of the nine whose filled level lay over r²SCAN's conduction edge or within 0.3 eV of it gave them to the band, but none of 11 deeper ones. With their electrons kept, their levels moved by 0.05 eV (root mean square; 3% of r²SCAN's gap). With the hydroxyl, 13 r²SCAN levels differed in VASP by 0.02 eV (2% of the gap), and 11 lay on average 0.57 eV over the RPA's, HSE06's 0.36 over, DD-PBE0's 0.04 under and HISS's 0.06 over (19, 12, 1 and 2% of G₀W₀'s gap). The correction for images puts its whole charge at the H, which by a model of two point charges lowers its level by about 0.02 eV.", "lab_check": "Nothing that this method gives for defects in this film has been checked against measurements. Against six measured amorphous oxides with Sn or Mg, HSE06's gaps were on average 31% too narrow, and HISS's and DD-PBE0's 12 and 15% off (root mean squares). What follows is of the same method in oxides of In, Ga and Zn alone. We found no measured thermodynamic level or formation energy of this defect in an amorphous film, so those and their trends with composition are unchecked. r²SCAN and HSE06 make H a shallow donor in crystalline ZnO, In₂O₃ and β-Ga₂O₃, as H or muonium is observed to be, while DD-PBE0 and HISS put its (+1/−1) level 0.3 eV under β-Ga₂O₃'s conduction edge. In dense amorphous InGaZnO₄ each method makes the lowest H⁺ stabler than the lowest H⁻ up to the conduction edge, in all eight cells, and in HSE06 no neutral atom was stable at any of 58 sites, as measured carriers and muons imply. A hydroxyl beside two trapped electrons, which was searched after that check, is stabler than the cell's lowest H⁺ at the edge in one of them in DD-PBE0 and HISS, and in none in r²SCAN or HSE06. With no bar set, H⁻'s filled level there (at the 50 or so sites where it stood out from the valence band) was on average 27% shallower in HSE06 than a measured state that grows with H but may be OH's, and 3 to 6% deeper in HISS and DD-PBE0. Five of hydrogen's harmonic wavenumbers in crystalline ZnO and In₂O₃ were 5.3% from measured ones in r²SCAN (root mean square, with the stretches' anharmonicity taken out), which just misses our bar of 5%. HSE06's gap of amorphous InGaZnO₄ is 21% under measured ones, and DD-PBE0's and HISS's are 8 to 9% over.", "cell": {"atoms": "In56 W4 O96", "side_Å": 12.72, "film's_density_g/cm³": 7.04}, "site": "cell 6, site 139, an O that was chosen at random, apart from its cell's others", "cell's_gap_eV": {"r²SCAN": 1.16, "HSE06": 2.12, "DD-PBE0": 2.72, "HISS": 3.06, "HSE06, relaxed": 2.18}, "calculated_static_permittivity_in_the_correction": 18.3, "charges": [{"charge": "+1", "starting_structures": "55, of which 10 went to another place or bonding", "hydrogen_is": "a hydroxyl", "hydrogen": [{"nearest_O_Å": 0.994, "next_O_Å": 1.7, "between_those_O_Å": 2.69, "nearest_O's_metals": "In at 2.14 Å (5 O), In at 2.33 Å (6 O), In at 2.33 Å (7 O)", "Bader_charge_e": 0.61}], "from_the_chosen_site_Å": 3.05, "film's_change": {"furthest_move": "O by 0.55 Å", "move_over_0.5_Å": "2 O", "bonds_broken": "2 In–O", "bonds_made": "2 In–O"}, "atoms_within_3.5_Å_xyz": "H 0.00 0.00 0.00; O -0.48 -0.19 0.85; O 0.89 0.18 -1.44; In 0.41 -1.86 -1.54; In -0.17 1.58 2.01; O 1.37 2.12 0.74; O -1.75 -1.28 -1.50; O 0.10 -2.78 0.31; In 0.79 -1.67 2.12; In 0.75 2.46 -1.26; In -2.07 -1.89 0.91; O 2.63 -1.07 1.25; In 3.11 0.99 0.74; O -3.38 -0.22 0.28; O 0.91 0.31 3.29; O -1.64 2.96 -0.74; O -2.32 1.49 2.15", "H's_wavenumbers_cm⁻¹": [3108, 1240, 864], "formation_energy_eV": {"r²SCAN": -1.37, "HSE06": -1.23, "HSE06, relaxed": -1.14}, "of_which_the_images'_correction_in_r²SCAN_eV": 0.08, "to_add_for_a_free_energy_eV": {"for its H, against 0.05 bar of H₂": {"100 °C": 0.44}}}, {"charge": "0", "searched_without": "any start from the hydroxyl beside trapped electrons, which with one electron may be a form too, and the lowest", "starting_structures": "2, of which 2 gave electrons to the conduction band", "no_form": "r²SCAN found none here, and the hybrids weren't tried."}, {"charge": "−1", "searched_as": "H⁻ on metal", "starting_structures": "45, of which 20 gave electrons to the conduction band and 2 went to another place or bonding", "hydrogen_is": "H on metal", "hydrogen": [{"nearest_O_Å": 2.558, "its_metals": "In at 1.89 Å (5 O), In at 1.94 Å (5 O)", "Bader_charge_e": -0.46}], "from_the_chosen_site_Å": 2.16, "film's_change": {"furthest_move": "O by 1.44 Å", "move_over_0.5_Å": "7 O and 1 In", "bonds_broken": "5 In–O", "bonds_made": "6 In–O"}, "atoms_within_3.5_Å_xyz": "H 0.00 0.00 0.00; In 1.07 1.56 -0.11; In 0.37 -1.04 1.60; O -0.09 1.64 -1.96; O 1.27 -2.29 -0.03; O 1.90 0.51 1.75; O -1.34 -2.15 0.75; O -2.57 0.75 0.18; O 2.81 0.56 -0.84; O 0.00 2.76 1.23; O -1.03 0.16 2.85; In -0.76 -2.71 -1.23; In -1.87 1.96 1.97; In -2.30 2.02 -1.45; In 2.85 -1.60 -1.12; O -0.73 -1.54 -3.05; In 0.41 0.22 -3.47", "H's_wavenumbers_cm⁻¹": [1411, 1114, 595], "highest_filled_Kohn–Sham_level_with_over_8%_on_H,_where_near_or_over_the_valence_edge_eV": {"r²SCAN": -0.99, "HSE06": -1.78, "DD-PBE0": -2.38, "HISS": -2.57, "HSE06, relaxed": -1.82}, "formation_energy_eV": {"r²SCAN": 1.56, "HSE06": 1.54, "DD-PBE0": 1.25, "HISS": 1.2, "HSE06, relaxed": 1.57}, "of_which_the_images'_correction_in_r²SCAN_eV": 0.03}, {"charge": "−1", "searched_as": "a hydroxyl beside two trapped electrons", "starting_structures": "94, of which 71 gave electrons to the conduction band, 2 went to another place or bonding and 1 trapped their charge elsewhere in the film", "hydrogen_is": "a hydroxyl", "hydrogen": [{"nearest_O_Å": 0.974, "next_O_Å": 2.18, "between_those_O_Å": 3.13, "nearest_O's_metals": "In at 2.10 Å (6 O), In at 2.16 Å (5 O)", "Bader_charge_e": 0.6}], "trapped_electrons": {"of_the_highest_filled_level": "In with 3 O has 24% (and gains 0.70 e), In with 5 O has 11% (and gains 0.29 e)", "closest_of_those_metals": "In–In at 2.92 Å, against 3.61 in the perfect film"}, "from_the_chosen_site_Å": 3.48, "film's_change": {"furthest_move": "In by 2.23 Å", "move_over_0.5_Å": "2 In and 10 O", "bonds_broken": "8 In–O", "bonds_made": "4 In–O"}, "atoms_within_3.5_Å_xyz": "H 0.00 0.00 0.00; O 0.59 0.77 0.00; O -1.69 -1.34 -0.30; In 0.90 1.67 1.88; In 1.11 1.37 -2.01; O -1.00 0.17 2.62; In -2.56 -0.85 1.53; In 1.49 -1.51 -2.32; O 0.50 -2.39 1.99; O -0.98 2.73 1.27; O -1.39 0.92 -2.74; O 2.75 -1.94 -0.41; In -2.83 -0.23 -1.85", "H's_wavenumbers_cm⁻¹": [3578, 1014, 509], "trapped_electrons'_Kohn–Sham_level_eV": {"r²SCAN": -0.16, "HSE06": -0.59, "DD-PBE0": -1.17, "HISS": -0.99, "HSE06, relaxed": -0.75}, "formation_energy_eV": {"r²SCAN": 0.67, "HSE06": 0.37, "DD-PBE0": 0.11, "HISS": 0.1, "HSE06, relaxed": 0.38}, "of_which_the_images'_correction_in_r²SCAN_eV": 0.04, "relaxed_at_+1,_in_r²SCAN_at_the_lower_cutoff": {"over_the_form_given_at_+1_eV": 0.36, "film's_furthest_atom_from_its_first_place_Å": 2.62}}], "level_(+1/−1)_from_the_conduction_edge_eV": {"r²SCAN": 1.02, "HSE06": 0.8, "DD-PBE0": 0.53, "HISS": 0.48, "HSE06, relaxed": 0.76}, "that_level_with_each_form_at_−1_eV": {"searched as H⁻ on metal": {"r²SCAN": 1.47, "HSE06": 1.38, "DD-PBE0": 1.1, "HISS": 1.03, "HSE06, relaxed": 1.36}, "searched as a hydroxyl beside two trapped electrons": {"r²SCAN": 1.02, "HSE06": 0.8, "DD-PBE0": 0.53, "HISS": 0.48, "HSE06, relaxed": 0.76}}, "stable_charge_at_the_conduction_edge,_before_any_hop": {"r²SCAN": "+1", "HSE06": "+1", "DD-PBE0": "+1", "HISS": "+1", "HSE06, relaxed": "+1"}, "those_methods_agree_on_it": true, "notes": ["In the first form at −1, the film doesn't go back once the defect is undone, but in r²SCAN stays 0.28 eV over where it began.", "HSE06's relaxation of the perfect film moved an atom by 0.7 Å, so its formation energies may include a change of the film's own.", "In the second form at −1, in r²SCAN, the highest filled level lies over the conduction edge or within 0.3 eV of it, so in a larger cell the band may take its electrons.", "In the second form at −1, the film doesn't go back once the defect is undone, but in r²SCAN stays 0.87 eV over where it began."], "note_on_the_runs": "A run of rough relaxations has up to four, with the time of all and the steps of the longest.", "run_times": ["rough r²SCAN relaxations of a search, in our DFT code, 57 runs (156 to 157 atoms): 56 to 1,615 s each on 4 vCPUs (AMD EPYC, Intel Xeon).", "relaxations with a learned potential, and not DFT, 2 runs (157 atoms): 6 to 8 s each on one shared H100.", "r²SCAN relaxation and single point, in our DFT code, 6 runs (156 to 157 atoms): 283 to 958 s each on 8 vCPUs (AMD EPYC, Intel Xeon).", "single points in HSE06, DD-PBE0, HISS, with the search for lower states, in our DFT code, 4 runs (156 to 157 atoms): 45 to 73 s each on one H100.", "HSE06 relaxation and single point, in our DFT code, 4 runs (156 to 157 atoms): 25 to 36 s each on one H100.", "r²SCAN force constants by finite differences, in our DFT code, 3 runs (157 atoms): 204 to 1,074 s each on 8 vCPUs (AMD EPYC, Intel Xeon).", "the molecule H₂ in each method, in our DFT code (2 atoms): 312 s on 8 vCPUs (Intel Xeon).", "single points in r²SCAN, HSE06, DD-PBE0, HISS, with the search for lower states, in our DFT code (156 atoms): 118 s on one H100.", "single points in HSE06, with the search for lower states, in our DFT code (156 atoms): 45 s on one H100."]}